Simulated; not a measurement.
{"material": "amorphous Hf₀.₅Mg₀.₅O₁.₂₉N₀.₁₄ on GaN", "family": "amorphous insulators on GaN and silicon carbide", "design": {"channel": "GaN", "host": "Mg", "guest": "Hf", "share": 0.5, "nitrogen": 0.1}, "what": "one periodic stack of amorphous Hf₀.₅Mg₀.₅O₁.₂₉N₀.₁₄ and GaN(0001), with two interfaces", "formula": "Ga120Hf24Mg24H18N128O69", "method": "Quenched from the melt with the learned potential PET-MAD, and partly relaxed in r²SCAN with the channel's inner planes held. The barriers use this stack's line-up, HSE06 edges for the channel, and dielectric-dependent PBE0 edges for the vibrating glass. The channel is two mirrored halves, whose backs are capped with hydrogen and face each other across a gap.", "check_against_measurements": {"summary": "Barriers for holes were compared with 18 photoemission values from three groups, mostly of simple oxides on GaN. A change of insulator within one group's values was 0.63 eV off, against 1.03 eV for predicting no change, but among the metal oxides alone it was hardly better than predicting no change. Barriers for electrons failed the same check (1.6 eV off, no better than no change), and oxynitrides, the interface's own dipole and the other properties are unchecked.", "properties": {"barrier for holes": {"bar": "missed, with an error in a change of 0.63 eV, where 0.5 was allowed and predicting no change gives 1.03", "least_change_taken_as_resolved": "0.65 eV"}}, "failed": {"barrier for electrons": "an error in a change of 1.63 eV, against a bar of 0.50 and 1.60 for predicting no change"}}, "known_limit": "Against 12 measured cases on GaN and SiC, ten of this method's conduction edges were within about 0.8 eV, as often high as low. MgO's was about 3 eV too low, and that of an oxide of Al and Ti 1.5 eV too high. So a change in the barrier for electrons between insulators was no better than predicting none.", "caveats": ["By our own rule, a cell is partly crystallised if its cations' strongest Bragg peak is over half a perfect crystal's. Glassy ones have 0.15 to 0.4 of it, and some lie between.", "The hybrid's gaps of these glasses can miss those of real films by about 2 eV either way. Silica's is 9.9 eV against a measured 8.9 (Afanas'ev and Stesmans, 2000), and MgO's barriers on GaN are 2.3 eV for holes and 0.1 for electrons, against a measured 1.2 and 2.8 (Supardan and colleagues, 2019)."], "why_null": "On GaN, this method put the conduction edge about 3 eV too low for MgO, and 1.5 eV too high for an oxide of Al and Ti, so it gives no barrier for electrons for insulators like those.", "against_photoemission": "This very pair wasn't compared. In the check's HfO₂ on GaN, the barrier for holes is 0.31 eV above the median of 2 series of measurements (whose values span 1.3 eV). In the check's MgO on GaN, the insulator's conduction edge over the channel's valence edge is 2.91 eV below one group's measured value, and the barrier for holes is 1.12 eV above one group's measured value. Nitrogen moves the valence edge, and this design may miss by another amount.", "quench_ps": 13.8, "partly_crystallised": false, "strongest_bragg_peak_of_the_cations": 0.336, "barriers_ev": {"electrons": null, "holes": 0.859}, "r2scan_gap_at_one_k_point_ev": 2.284, "largest_force_left_ev_angstrom": 0.1, "structure_from_learned_potential": {"lattice_angstrom": [[9.567, 5.524, 0.0], [-9.567, 5.524, 0.0], [0.0, 0.0, 46.373]], "sites_fractional": [["Ga", 0.9972, 0.4982, 0.6049], ["Ga", 0.1643, 0.8315, 0.6042], ["Ga", 0.0003, 0.0006, 0.6037], ["Ga", 0.1664, 0.3318, 0.6039], ["Ga", 0.3285, 0.665, 0.604], ["Ga", 0.3319, 0.1649, 0.6065], ["Ga", 0.5003, 0.5005, 0.6052], ["Ga", 0.6655, 0.8318, 0.6064], ["Ga", 0.4966, 0.9983, 0.6046], ["Ga", 0.6657, 0.3319, 0.6035], ["Ga", 0.831, 0.6679, 0.6075], ["Ga", 0.8309, 0.1645, 0.6043], ["N", 0.1628, 0.6643, 0.5903], ["N", 0.3316, 0.9997, 0.5909], ["N", 0.1675, 0.1663, 0.5907], ["N", 0.3336, 0.4991, 0.5913], ["N", 0.4992, 0.8323, 0.5916], ["N", 0.4987, 0.3332, 0.5917], ["N", 0.6649, 0.6662, 0.5917], ["N", 0.8309, 0.9981, 0.5913], ["N", 0.665, 0.165, 0.5911], ["N", 0.831, 0.5008, 0.5914], ["N", 0.9966, 0.8317, 0.5912], ["N", 0.9984, 0.331, 0.5911], ["Ga", 0.1661, 0.6664, 0.5487], ["Ga", 0.3331, 0.0002, 0.5491], ["Ga", 0.1672, 0.1665, 0.5489], ["Ga", 0.3338, 0.5, 0.549], ["Ga", 0.5004, 0.8333, 0.5493], ["Ga", 0.4994, 0.3332, 0.5492], ["Ga", 0.6669, 0.6668, 0.5495], ["Ga", 0.8327, 0.9994, 0.5491], ["Ga", 0.6664, 0.1663, 0.5488], ["Ga", 0.8334, 0.5009, 0.5493], ["Ga", 0.9992, 0.8325, 0.5492], ["Ga", 0.9999, 0.3332, 0.549], ["N", 0.0, 0.5, 0.5352], ["N", 0.1667, 0.8333, 0.5352], ["N", 0.0, 0.0, 0.5352], ["N", 0.1667, 0.3333, 0.5352], ["N", 0.3333, 0.6667, 0.5352], ["N", 0.3333, 0.1667, 0.5352], ["N", 0.5, 0.5, 0.5352], ["N", 0.6667, 0.8333, 0.5352], ["N", 0.5, 0.0, 0.5352], ["N", 0.6667, 0.3333, 0.5352], ["N", 0.8333, 0.6667, 0.5352], ["N", 0.8333, 0.1667, 0.5352], ["Ga", 0.0, 0.5, 0.493], ["Ga", 0.1667, 0.8333, 0.493], ["Ga", 0.0, 0.0, 0.493], ["Ga", 0.1667, 0.3333, 0.493], ["Ga", 0.3333, 0.6667, 0.493], ["Ga", 0.3333, 0.1667, 0.493], ["Ga", 0.5, 0.5, 0.493], ["Ga", 0.6667, 0.8333, 0.493], ["Ga", 0.5, 0.0, 0.493], ["Ga", 0.6667, 0.3333, 0.493], ["Ga", 0.8333, 0.6667, 0.493], ["Ga", 0.8333, 0.1667, 0.493], ["N", 0.1667, 0.6667, 0.4792], ["N", 0.3333, 1.0, 0.4792], ["N", 0.1667, 0.1667, 0.4792], ["N", 0.3333, 0.5, 0.4792], ["N", 0.5, 0.8333, 0.4792], ["N", 0.5, 0.3333, 0.4792], ["N", 0.6667, 0.6667, 0.4792], ["N", 0.8333, 1.0, 0.4792], ["N", 0.6667, 0.1667, 0.4792], ["N", 0.8333, 0.5, 0.4792], ["N", 0.0, 0.8333, 0.4792], ["N", 1.0, 0.3333, 0.4792], ["Ga", 0.1667, 0.6667, 0.437], ["Ga", 0.3333, 1.0, 0.437], ["Ga", 0.1667, 0.1667, 0.437], ["Ga", 0.3333, 0.5, 0.437], ["Ga", 0.5, 0.8333, 0.437], ["Ga", 0.5, 0.3333, 0.437], ["Ga", 0.6667, 0.6667, 0.437], ["Ga", 0.8333, 1.0, 0.437], ["Ga", 0.6667, 0.1667, 0.437], ["Ga", 0.8333, 0.5, 0.437], ["Ga", 0.0, 0.8333, 0.437], ["Ga", 1.0, 0.3333, 0.437], ["N", 0.0, 0.5, 0.4232], ["N", 0.1667, 0.8333, 0.4232], ["N", 0.0, 0.0, 0.4232], ["N", 0.1667, 0.3333, 0.4232], ["N", 0.3333, 0.6667, 0.4232], ["N", 0.3333, 0.1667, 0.4232], ["N", 0.5, 0.5, 0.4232], ["N", 0.6667, 0.8333, 0.4232], ["N", 0.5, 0.0, 0.4232], ["N", 0.6667, 0.3333, 0.4232], ["N", 0.8333, 0.6667, 0.4232], ["N", 0.8333, 0.1667, 0.4232], ["Ga", 0.0, 0.5, 0.381], ["Ga", 0.1667, 0.8333, 0.381], ["Ga", 0.0, 0.0, 0.381], ["Ga", 0.1667, 0.3333, 0.381], ["Ga", 0.3333, 0.6667, 0.381], ["Ga", 0.3333, 0.1667, 0.381], ["Ga", 0.5, 0.5, 0.381], ["Ga", 0.6667, 0.8333, 0.381], ["Ga", 0.5, 0.0, 0.381], ["Ga", 0.6667, 0.3333, 0.381], ["Ga", 0.8333, 0.6667, 0.381], ["Ga", 0.8333, 0.1667, 0.381], ["N", 0.1667, 0.6667, 0.3672], ["N", 0.3333, 1.0, 0.3672], ["N", 0.1667, 0.1667, 0.3672], ["N", 0.3333, 0.5, 0.3672], ["N", 0.5, 0.8333, 0.3672], ["N", 0.5, 0.3333, 0.3672], ["N", 0.6667, 0.6667, 0.3672], ["N", 0.8333, 1.0, 0.3672], ["N", 0.6667, 0.1667, 0.3672], ["N", 0.8333, 0.5, 0.3672], ["N", 0.0, 0.8333, 0.3672], ["N", 1.0, 0.3333, 0.3672], ["H", 0.3333, 1.0, 0.3452], ["H", 0.1667, 0.1667, 0.3452], ["H", 0.3333, 0.5, 0.3452], ["H", 0.5, 0.8333, 0.3452], ["H", 0.6667, 0.6667, 0.3452], ["H", 0.6667, 0.1667, 0.3452], ["H", 0.8333, 0.5, 0.3452], ["H", 0.0, 0.8333, 0.3452], ["H", 1.0, 0.3333, 0.3452], ["Ga", 0.9977, 0.4979, 0.002], ["Ga", 0.1637, 0.8303, 0.0014], ["Ga", 0.9943, 0.9941, 0.0002], ["Ga", 0.1664, 0.3314, 0.9982], ["Ga", 0.3315, 0.6643, 0.0028], ["Ga", 0.3321, 0.164, 0.998], ["Ga", 0.5, 0.4973, 0.0021], ["Ga", 0.6592, 0.828, 0.998], ["Ga", 0.5012, 0.003, 0.9991], ["Ga", 0.6645, 0.3292, 0.0013], ["Ga", 0.8316, 0.6647, 0.0023], ["Ga", 0.8348, 0.1637, 0.0006], ["N", 0.1641, 0.664, 0.0151], ["N", 0.3336, 0.0002, 0.0134], ["N", 0.1647, 0.1626, 0.0123], ["N", 0.3322, 0.4964, 0.0141], ["N", 0.4994, 0.8363, 0.0137], ["N", 0.4964, 0.3274, 0.0136], ["N", 0.6651, 0.666, 0.0146], ["N", 0.8282, 0.9938, 0.0132], ["N", 0.6667, 0.1647, 0.0137], ["N", 0.8283, 0.4963, 0.0149], ["N", 0.9977, 0.8308, 0.0149], ["N", 0.002, 0.3319, 0.014], ["Ga", 0.1663, 0.6665, 0.0568], ["Ga", 0.334, 0.0007, 0.0557], ["Ga", 0.1668, 0.1663, 0.0551], ["Ga", 0.3326, 0.4988, 0.0562], ["Ga", 0.5011, 0.8348, 0.0559], ["Ga", 0.4991, 0.3319, 0.0561], ["Ga", 0.6667, 0.6674, 0.0563], ["Ga", 0.8324, 0.9986, 0.0556], ["Ga", 0.6665, 0.1659, 0.056], ["Ga", 0.8326, 0.4995, 0.0567], ["Ga", 0.9999, 0.8334, 0.0566], ["Ga", 0.0009, 0.333, 0.0559], ["N", 0.0, 0.5, 0.0698], ["N", 0.1667, 0.8333, 0.0698], ["N", 0.0, 0.0, 0.0698], ["N", 0.1667, 0.3333, 0.0698], ["N", 0.3333, 0.6667, 0.0698], ["N", 0.3333, 0.1667, 0.0698], ["N", 0.5, 0.5, 0.0698], ["N", 0.6667, 0.8333, 0.0698], ["N", 0.5, 0.0, 0.0698], ["N", 0.6667, 0.3333, 0.0698], ["N", 0.8333, 0.6667, 0.0698], ["N", 0.8333, 0.1667, 0.0698], ["Ga", 0.0, 0.5, 0.112], ["Ga", 0.1667, 0.8333, 0.112], ["Ga", 0.0, 0.0, 0.112], ["Ga", 0.1667, 0.3333, 0.112], ["Ga", 0.3333, 0.6667, 0.112], ["Ga", 0.3333, 0.1667, 0.112], ["Ga", 0.5, 0.5, 0.112], ["Ga", 0.6667, 0.8333, 0.112], ["Ga", 0.5, 0.0, 0.112], ["Ga", 0.6667, 0.3333, 0.112], ["Ga", 0.8333, 0.6667, 0.112], ["Ga", 0.8333, 0.1667, 0.112], ["N", 0.1667, 0.6667, 0.1258], ["N", 0.3333, 1.0, 0.1258], ["N", 0.1667, 0.1667, 0.1258], ["N", 0.3333, 0.5, 0.1258], ["N", 0.5, 0.8333, 0.1258], ["N", 0.5, 0.3333, 0.1258], ["N", 0.6667, 0.6667, 0.1258], ["N", 0.8333, 1.0, 0.1258], ["N", 0.6667, 0.1667, 0.1258], ["N", 0.8333, 0.5, 0.1258], ["N", 0.0, 0.8333, 0.1258], ["N", 1.0, 0.3333, 0.1258], ["Ga", 0.1667, 0.6667, 0.168], ["Ga", 0.3333, 1.0, 0.168], ["Ga", 0.1667, 0.1667, 0.168], ["Ga", 0.3333, 0.5, 0.168], ["Ga", 0.5, 0.8333, 0.168], ["Ga", 0.5, 0.3333, 0.168], ["Ga", 0.6667, 0.6667, 0.168], ["Ga", 0.8333, 1.0, 0.168], ["Ga", 0.6667, 0.1667, 0.168], ["Ga", 0.8333, 0.5, 0.168], ["Ga", 0.0, 0.8333, 0.168], ["Ga", 1.0, 0.3333, 0.168], ["N", 0.0, 0.5, 0.1818], ["N", 0.1667, 0.8333, 0.1818], ["N", 0.0, 0.0, 0.1818], ["N", 0.1667, 0.3333, 0.1818], ["N", 0.3333, 0.6667, 0.1818], ["N", 0.3333, 0.1667, 0.1818], ["N", 0.5, 0.5, 0.1818], ["N", 0.6667, 0.8333, 0.1818], ["N", 0.5, 0.0, 0.1818], ["N", 0.6667, 0.3333, 0.1818], ["N", 0.8333, 0.6667, 0.1818], ["N", 0.8333, 0.1667, 0.1818], ["Ga", 0.0, 0.5, 0.224], ["Ga", 0.1667, 0.8333, 0.224], ["Ga", 0.0, 0.0, 0.224], ["Ga", 0.1667, 0.3333, 0.224], ["Ga", 0.3333, 0.6667, 0.224], ["Ga", 0.3333, 0.1667, 0.224], ["Ga", 0.5, 0.5, 0.224], ["Ga", 0.6667, 0.8333, 0.224], ["Ga", 0.5, 0.0, 0.224], ["Ga", 0.6667, 0.3333, 0.224], ["Ga", 0.8333, 0.6667, 0.224], ["Ga", 0.8333, 0.1667, 0.224], ["N", 0.1667, 0.6667, 0.2378], ["N", 0.3333, 1.0, 0.2378], ["N", 0.1667, 0.1667, 0.2378], ["N", 0.3333, 0.5, 0.2378], ["N", 0.5, 0.8333, 0.2378], ["N", 0.5, 0.3333, 0.2378], ["N", 0.6667, 0.6667, 0.2378], ["N", 0.8333, 1.0, 0.2378], ["N", 0.6667, 0.1667, 0.2378], ["N", 0.8333, 0.5, 0.2378], ["N", 0.0, 0.8333, 0.2378], ["N", 1.0, 0.3333, 0.2378], ["H", 0.3333, 1.0, 0.2598], ["H", 0.1667, 0.1667, 0.2598], ["H", 0.3333, 0.5, 0.2598], ["H", 0.5, 0.8333, 0.2598], ["H", 0.6667, 0.6667, 0.2598], ["H", 0.6667, 0.1667, 0.2598], ["H", 0.8333, 0.5, 0.2598], ["H", 0.0, 0.8333, 0.2598], ["H", 1.0, 0.3333, 0.2598], ["O", 0.9907, 0.4901, 0.6443], ["O", 0.488, 0.8193, 0.6879], ["O", 0.831, 0.0521, 0.8545], ["O", 0.9838, 0.4588, 0.7983], ["O", 0.1592, 0.1497, 0.8387], ["Hf", 0.6827, 0.4851, 0.6679], ["O", 0.0034, 0.3408, 0.69], ["O", 0.663, 0.3226, 0.6451], ["O", 0.357, 0.003, 0.8063], ["O", 0.5398, 0.3592, 0.9078], ["O", 0.6996, 0.6551, 0.9101], ["Hf", 0.979, 0.2923, 0.7739], ["N", 0.3361, 0.1699, 0.647], ["O", 0.8561, 0.3516, 0.8552], ["Hf", 0.017, 0.0757, 0.8673], ["O", 0.0327, 0.1983, 0.7431], ["Mg", 0.6502, 0.9819, 0.6686], ["Hf", 0.0232, 0.0206, 0.7276], ["Hf", 0.6668, 0.4935, 0.9397], ["O", 0.2074, 0.5403, 0.8503], ["Hf", 0.3345, 0.3325, 0.6709], ["O", 0.5017, 0.5027, 0.6475], ["O", 0.846, 0.117, 0.7936], ["O", 0.3409, 0.6746, 0.9632], ["O", 0.2454, 0.705, 0.9089], ["O", 0.8744, 0.8708, 0.7537], ["O", 0.0061, 0.0126, 0.6441], ["O", 0.0299, 0.879, 0.6959], ["Hf", 0.1767, 0.3342, 0.9175], ["Mg", 0.4781, 0.6682, 0.6638], ["O", 0.3132, 0.9822, 0.9136], ["O", 0.667, 0.8283, 0.6467], ["Mg", 0.8866, 0.5193, 0.8262], ["Hf", 0.221, 0.3634, 0.836], ["O", 0.12, 0.1211, 0.9075], ["Mg", 0.6601, 0.115, 0.7336], ["Mg", 0.7886, 0.169, 0.8296], ["O", 0.2886, 0.7187, 0.7984], ["O", 0.3173, 0.6578, 0.6435], ["Hf", 0.6488, 0.2944, 0.7822], ["O", 0.8411, 0.1766, 0.9616], ["O", 0.3245, 0.8421, 0.8589], ["N", 0.7047, 0.5165, 0.8567], ["Mg", 0.4644, 0.6224, 0.9439], ["Mg", 0.8059, 0.8139, 0.9427], ["O", 0.0221, 0.8106, 0.9109], ["O", 0.9681, 0.4972, 0.9631], ["O", 0.0262, 0.715, 0.804], ["O", 0.3321, 0.1495, 0.9563], ["Mg", 0.7529, 0.9249, 0.7758], ["Mg", 0.5863, 0.4959, 0.8138], ["Hf", 0.4456, 0.9056, 0.7826], ["Hf", 0.5258, 0.5292, 0.88], ["Hf", 0.6944, 0.8537, 0.8395], ["O", 0.1539, 0.3471, 0.7974], ["Mg", 0.3504, 0.6695, 0.8782], ["O", 0.5022, 0.3317, 0.691], ["O", 0.0031, 0.6777, 0.7461], ["O", 0.1588, 0.1913, 0.6944], ["Hf", 0.1164, 0.6273, 0.7739], ["O", 0.7546, 0.5138, 0.7914], ["N", 0.1807, 0.0075, 0.7464], ["Hf", 0.8745, 0.7241, 0.7817], ["O", 0.1398, 0.6707, 0.693], ["O", 0.7961, 0.2889, 0.7544], ["Hf", 0.9898, 0.168, 0.6684], ["N", 0.5745, 0.9388, 0.8208], ["O", 0.9821, 0.9651, 0.96], ["O", 0.3162, 0.4906, 0.6928], ["Hf", 0.4913, 0.156, 0.9266], ["Hf", 0.4836, 0.1435, 0.6721], ["Hf", 0.6895, 0.3363, 0.8756], ["O", 0.6899, 0.2176, 0.9117], ["O", 0.4951, 0.0004, 0.6448], ["Mg", 0.0365, 0.4464, 0.8743], ["O", 0.1687, 0.3294, 0.6445], ["Mg", 0.321, 0.8174, 0.6658], ["O", 0.4914, 0.0126, 0.957], ["O", 0.8331, 0.503, 0.911], ["O", 0.5165, 0.4956, 0.9622], ["Mg", 0.8482, 0.8504, 0.6653], ["O", 0.4286, 0.4491, 0.8414], ["N", 0.7361, 0.7622, 0.8056], ["O", 0.3243, 0.9782, 0.6918], ["O", 0.6578, 0.3224, 0.9595], ["O", 0.6445, 0.2259, 0.8219], ["N", 0.1613, 0.828, 0.9609], ["Mg", 0.1595, 0.5066, 0.6657], ["Mg", 0.1632, 0.9901, 0.663], ["Mg", 0.44, 0.7769, 0.7259], ["O", 0.8271, 0.1586, 0.6451], ["Mg", 0.9812, 0.5107, 0.717], ["O", 0.5895, 0.9074, 0.7529], ["Hf", 0.8569, 0.3261, 0.9386], ["O", 0.8278, 0.6591, 0.9613], ["O", 0.883, 0.8549, 0.8639], ["Hf", 0.1489, 0.992, 0.9374], ["Mg", 0.3362, 0.1233, 0.775], ["O", 0.8635, 0.0045, 0.6931], ["O", 0.5508, 0.7176, 0.867], ["O", 0.6389, 0.7961, 0.9588], ["O", 0.6555, 0.148, 0.6921], ["Hf", 0.4647, 0.0221, 0.8412], ["Hf", 0.1713, 0.8515, 0.7218], ["Mg", 0.1526, 0.3654, 0.7188], ["Mg", 0.1839, 0.8153, 0.8872], ["O", 0.4836, 0.3181, 0.7866], ["Hf", 0.3231, 0.8232, 0.9431], ["O", 0.1814, 0.3317, 0.959], ["O", 0.0254, 0.3839, 0.9145], ["Mg", 0.0008, 0.6611, 0.6633], ["O", 0.1012, 0.4787, 0.7455], ["O", 0.8286, 0.4822, 0.6915], ["O", 0.5159, 0.106, 0.7617], ["O", 0.0227, 0.6537, 0.8623], ["N", 0.8232, 0.6657, 0.6485], ["O", 0.2983, 0.797, 0.747], ["Hf", 0.866, 0.6787, 0.8802], ["O", 0.1617, 0.8281, 0.6438], ["Mg", 0.1833, 0.6977, 0.8338], ["Mg", 0.8309, 0.3217, 0.6681], ["Mg", 0.9927, 0.6591, 0.9416], ["O", 0.505, 0.1542, 0.8747], ["O", 0.0885, 0.2883, 0.8717], ["N", 0.3643, 0.504, 0.9056]]}, "structure_after_r2scan": {"lattice_angstrom": [[9.567, 5.524, 0.0], [-9.567, 5.524, 0.0], [0.0, 0.0, 46.373]], "sites_fractional": [["Ga", 0.9988, 0.5005, 0.6049], ["Ga", 0.1658, 0.8338, 0.6043], ["Ga", 0.002, 0.0032, 0.6037], ["Ga", 0.1679, 0.334, 0.6039], ["Ga", 0.33, 0.6674, 0.604], ["Ga", 0.3338, 0.1678, 0.6065], ["Ga", 0.5017, 0.503, 0.6052], ["Ga", 0.6671, 0.8342, 0.6064], ["Ga", 0.498, 0.0008, 0.6046], ["Ga", 0.6674, 0.3344, 0.6034], ["Ga", 0.832, 0.6702, 0.6075], ["Ga", 0.8326, 0.1669, 0.6044], ["N", 0.1644, 0.6667, 0.5904], ["N", 0.3331, 0.0018, 0.5909], ["N", 0.1689, 0.1687, 0.5906], ["N", 0.3349, 0.5013, 0.5913], ["N", 0.5006, 0.8347, 0.5916], ["N", 0.5006, 0.3358, 0.5916], ["N", 0.666, 0.6685, 0.5916], ["N", 0.8325, 0.0005, 0.5913], ["N", 0.6666, 0.1673, 0.5911], ["N", 0.8326, 0.5029, 0.5914], ["N", 0.9982, 0.8343, 0.5913], ["N", 0.9999, 0.3332, 0.5911], ["Ga", 0.1662, 0.6667, 0.5488], ["Ga", 0.3332, 0.0004, 0.5492], ["Ga", 0.1674, 0.1668, 0.5489], ["Ga", 0.3339, 0.5002, 0.5491], ["Ga", 0.5006, 0.8336, 0.5494], ["Ga", 0.4995, 0.3335, 0.5493], ["Ga", 0.6671, 0.6671, 0.5496], ["Ga", 0.8329, 0.9996, 0.5492], ["Ga", 0.6666, 0.1665, 0.5489], ["Ga", 0.8336, 0.5013, 0.5494], ["Ga", 0.9993, 0.8328, 0.5493], ["Ga", 0.0, 0.3335, 0.5491], ["N", 0.0, 0.5, 0.5352], ["N", 0.1667, 0.8333, 0.5352], ["N", 0.0, 0.0, 0.5352], ["N", 0.1667, 0.3333, 0.5352], ["N", 0.3333, 0.6667, 0.5352], ["N", 0.3333, 0.1667, 0.5352], ["N", 0.5, 0.5, 0.5352], ["N", 0.6667, 0.8333, 0.5352], ["N", 0.5, 0.0, 0.5352], ["N", 0.6667, 0.3333, 0.5352], ["N", 0.8333, 0.6667, 0.5352], ["N", 0.8333, 0.1667, 0.5352], ["Ga", 0.0, 0.5, 0.493], ["Ga", 0.1667, 0.8333, 0.493], ["Ga", 0.0, 0.0, 0.493], ["Ga", 0.1667, 0.3333, 0.493], ["Ga", 0.3333, 0.6667, 0.493], ["Ga", 0.3333, 0.1667, 0.493], ["Ga", 0.5, 0.5, 0.493], ["Ga", 0.6667, 0.8333, 0.493], ["Ga", 0.5, 0.0, 0.493], ["Ga", 0.6667, 0.3333, 0.493], ["Ga", 0.8333, 0.6667, 0.493], ["Ga", 0.8333, 0.1667, 0.493], ["N", 0.1667, 0.6667, 0.4792], ["N", 0.3333, 1.0, 0.4792], ["N", 0.1667, 0.1667, 0.4792], ["N", 0.3333, 0.5, 0.4792], ["N", 0.5, 0.8333, 0.4792], ["N", 0.5, 0.3333, 0.4792], ["N", 0.6667, 0.6667, 0.4792], ["N", 0.8333, 1.0, 0.4792], ["N", 0.6667, 0.1667, 0.4792], ["N", 0.8333, 0.5, 0.4792], ["N", 0.0, 0.8333, 0.4792], ["N", 1.0, 0.3333, 0.4792], ["Ga", 0.1667, 0.6667, 0.437], ["Ga", 0.3333, 1.0, 0.437], ["Ga", 0.1667, 0.1667, 0.437], ["Ga", 0.3333, 0.5, 0.437], ["Ga", 0.5, 0.8333, 0.437], ["Ga", 0.5, 0.3333, 0.437], ["Ga", 0.6667, 0.6667, 0.437], ["Ga", 0.8333, 1.0, 0.437], ["Ga", 0.6667, 0.1667, 0.437], ["Ga", 0.8333, 0.5, 0.437], ["Ga", 0.0, 0.8333, 0.437], ["Ga", 1.0, 0.3333, 0.437], ["N", 0.0, 0.5, 0.4232], ["N", 0.1667, 0.8333, 0.4232], ["N", 0.0, 0.0, 0.4232], ["N", 0.1667, 0.3333, 0.4232], ["N", 0.3333, 0.6667, 0.4232], ["N", 0.3333, 0.1667, 0.4232], ["N", 0.5, 0.5, 0.4232], ["N", 0.6667, 0.8333, 0.4232], ["N", 0.5, 0.0, 0.4232], ["N", 0.6667, 0.3333, 0.4232], ["N", 0.8333, 0.6667, 0.4232], ["N", 0.8333, 0.1667, 0.4232], ["Ga", 0.0, 0.5, 0.381], ["Ga", 0.1667, 0.8333, 0.381], ["Ga", 0.0, 0.0, 0.381], ["Ga", 0.1667, 0.3333, 0.381], ["Ga", 0.3333, 0.6667, 0.381], ["Ga", 0.3333, 0.1667, 0.381], ["Ga", 0.5, 0.5, 0.381], ["Ga", 0.6667, 0.8333, 0.381], ["Ga", 0.5, 0.0, 0.381], ["Ga", 0.6667, 0.3333, 0.381], ["Ga", 0.8333, 0.6667, 0.381], ["Ga", 0.8333, 0.1667, 0.381], ["N", 0.1667, 0.6667, 0.3672], ["N", 0.3333, 1.0, 0.3672], ["N", 0.1667, 0.1667, 0.3672], ["N", 0.3333, 0.5, 0.3672], ["N", 0.5, 0.8333, 0.3672], ["N", 0.5, 0.3333, 0.3672], ["N", 0.6667, 0.6667, 0.3672], ["N", 0.8333, 1.0, 0.3672], ["N", 0.6667, 0.1667, 0.3672], ["N", 0.8333, 0.5, 0.3672], ["N", 0.0, 0.8333, 0.3672], ["N", 1.0, 0.3333, 0.3672], ["H", 0.3333, 1.0, 0.3452], ["H", 0.1667, 0.1667, 0.3452], ["H", 0.3333, 0.5, 0.3452], ["H", 0.5, 0.8333, 0.3452], ["H", 0.6667, 0.6667, 0.3452], ["H", 0.6667, 0.1667, 0.3452], ["H", 0.8333, 0.5, 0.3452], ["H", 0.0, 0.8333, 0.3452], ["H", 1.0, 0.3333, 0.3452], ["Ga", 0.9996, 0.4988, 0.0019], ["Ga", 0.1661, 0.8316, 0.0012], ["Ga", 0.997, 0.9957, 0.9999], ["Ga", 0.1685, 0.3325, 0.9978], ["Ga", 0.3333, 0.6655, 0.0027], ["Ga", 0.3345, 0.1655, 0.9977], ["Ga", 0.5023, 0.4984, 0.0017], ["Ga", 0.6614, 0.8293, 0.9979], ["Ga", 0.5037, 0.0045, 0.9988], ["Ga", 0.6671, 0.331, 0.0008], ["Ga", 0.8336, 0.6661, 0.0021], ["Ga", 0.8369, 0.1654, 0.0001], ["N", 0.166, 0.6649, 0.0151], ["N", 0.3362, 0.0018, 0.0134], ["N", 0.1671, 0.164, 0.0122], ["N", 0.3343, 0.4975, 0.0139], ["N", 0.5014, 0.8376, 0.0136], ["N", 0.4988, 0.3287, 0.0135], ["N", 0.667, 0.6672, 0.0146], ["N", 0.8306, 0.9955, 0.013], ["N", 0.6689, 0.1663, 0.0135], ["N", 0.8304, 0.4977, 0.0148], ["N", 0.9999, 0.8322, 0.0148], ["N", 0.0041, 0.3329, 0.0139], ["Ga", 0.1664, 0.6666, 0.0566], ["Ga", 0.3343, 0.0009, 0.0555], ["Ga", 0.1671, 0.1665, 0.055], ["Ga", 0.3328, 0.4989, 0.056], ["Ga", 0.5013, 0.835, 0.0557], ["Ga", 0.4993, 0.332, 0.0559], ["Ga", 0.6669, 0.6675, 0.0562], ["Ga", 0.8326, 0.9988, 0.0554], ["Ga", 0.6667, 0.1661, 0.0558], ["Ga", 0.8327, 0.4997, 0.0565], ["Ga", 0.0001, 0.8335, 0.0564], ["Ga", 0.0011, 0.3331, 0.0558], ["N", 0.0, 0.5, 0.0698], ["N", 0.1667, 0.8333, 0.0698], ["N", 0.0, 0.0, 0.0698], ["N", 0.1667, 0.3333, 0.0698], ["N", 0.3333, 0.6667, 0.0698], ["N", 0.3333, 0.1667, 0.0698], ["N", 0.5, 0.5, 0.0698], ["N", 0.6667, 0.8333, 0.0698], ["N", 0.5, 0.0, 0.0698], ["N", 0.6667, 0.3333, 0.0698], ["N", 0.8333, 0.6667, 0.0698], ["N", 0.8333, 0.1667, 0.0698], ["Ga", 0.0, 0.5, 0.112], ["Ga", 0.1667, 0.8333, 0.112], ["Ga", 0.0, 0.0, 0.112], ["Ga", 0.1667, 0.3333, 0.112], ["Ga", 0.3333, 0.6667, 0.112], ["Ga", 0.3333, 0.1667, 0.112], ["Ga", 0.5, 0.5, 0.112], ["Ga", 0.6667, 0.8333, 0.112], ["Ga", 0.5, 0.0, 0.112], ["Ga", 0.6667, 0.3333, 0.112], ["Ga", 0.8333, 0.6667, 0.112], ["Ga", 0.8333, 0.1667, 0.112], ["N", 0.1667, 0.6667, 0.1258], ["N", 0.3333, 1.0, 0.1258], ["N", 0.1667, 0.1667, 0.1258], ["N", 0.3333, 0.5, 0.1258], ["N", 0.5, 0.8333, 0.1258], ["N", 0.5, 0.3333, 0.1258], ["N", 0.6667, 0.6667, 0.1258], ["N", 0.8333, 1.0, 0.1258], ["N", 0.6667, 0.1667, 0.1258], ["N", 0.8333, 0.5, 0.1258], ["N", 0.0, 0.8333, 0.1258], ["N", 1.0, 0.3333, 0.1258], ["Ga", 0.1667, 0.6667, 0.168], ["Ga", 0.3333, 1.0, 0.168], ["Ga", 0.1667, 0.1667, 0.168], ["Ga", 0.3333, 0.5, 0.168], ["Ga", 0.5, 0.8333, 0.168], ["Ga", 0.5, 0.3333, 0.168], ["Ga", 0.6667, 0.6667, 0.168], ["Ga", 0.8333, 1.0, 0.168], ["Ga", 0.6667, 0.1667, 0.168], ["Ga", 0.8333, 0.5, 0.168], ["Ga", 0.0, 0.8333, 0.168], ["Ga", 1.0, 0.3333, 0.168], ["N", 0.0, 0.5, 0.1818], ["N", 0.1667, 0.8333, 0.1818], ["N", 0.0, 0.0, 0.1818], ["N", 0.1667, 0.3333, 0.1818], ["N", 0.3333, 0.6667, 0.1818], ["N", 0.3333, 0.1667, 0.1818], ["N", 0.5, 0.5, 0.1818], ["N", 0.6667, 0.8333, 0.1818], ["N", 0.5, 0.0, 0.1818], ["N", 0.6667, 0.3333, 0.1818], ["N", 0.8333, 0.6667, 0.1818], ["N", 0.8333, 0.1667, 0.1818], ["Ga", 0.0, 0.5, 0.224], ["Ga", 0.1667, 0.8333, 0.224], ["Ga", 0.0, 0.0, 0.224], ["Ga", 0.1667, 0.3333, 0.224], ["Ga", 0.3333, 0.6667, 0.224], ["Ga", 0.3333, 0.1667, 0.224], ["Ga", 0.5, 0.5, 0.224], ["Ga", 0.6667, 0.8333, 0.224], ["Ga", 0.5, 0.0, 0.224], ["Ga", 0.6667, 0.3333, 0.224], ["Ga", 0.8333, 0.6667, 0.224], ["Ga", 0.8333, 0.1667, 0.224], ["N", 0.1667, 0.6667, 0.2378], ["N", 0.3333, 1.0, 0.2378], ["N", 0.1667, 0.1667, 0.2378], ["N", 0.3333, 0.5, 0.2378], ["N", 0.5, 0.8333, 0.2378], ["N", 0.5, 0.3333, 0.2378], ["N", 0.6667, 0.6667, 0.2378], ["N", 0.8333, 1.0, 0.2378], ["N", 0.6667, 0.1667, 0.2378], ["N", 0.8333, 0.5, 0.2378], ["N", 0.0, 0.8333, 0.2378], ["N", 1.0, 0.3333, 0.2378], ["H", 0.3333, 1.0, 0.2598], ["H", 0.1667, 0.1667, 0.2598], ["H", 0.3333, 0.5, 0.2598], ["H", 0.5, 0.8333, 0.2598], ["H", 0.6667, 0.6667, 0.2598], ["H", 0.6667, 0.1667, 0.2598], ["H", 0.8333, 0.5, 0.2598], ["H", 0.0, 0.8333, 0.2598], ["H", 1.0, 0.3333, 0.2598], ["O", 0.9941, 0.4949, 0.6442], ["O", 0.4911, 0.825, 0.6879], ["O", 0.8416, 0.0587, 0.8537], ["O", 0.9968, 0.471, 0.7989], ["O", 0.1663, 0.1527, 0.8377], ["Hf", 0.6855, 0.489, 0.6681], ["O", 0.0074, 0.347, 0.6902], ["O", 0.6671, 0.3293, 0.6449], ["O", 0.3645, 0.0105, 0.806], ["O", 0.5469, 0.3636, 0.9072], ["O", 0.7067, 0.6599, 0.9098], ["Hf", 0.9878, 0.303, 0.7742], ["N", 0.3394, 0.1747, 0.647], ["O", 0.8635, 0.3557, 0.8553], ["Hf", 0.0255, 0.0795, 0.8667], ["O", 0.0384, 0.2067, 0.7433], ["Mg", 0.6552, 0.9876, 0.6689], ["Hf", 0.0279, 0.0284, 0.7281], ["Hf", 0.6722, 0.4976, 0.9391], ["O", 0.2161, 0.5437, 0.8502], ["Hf", 0.3384, 0.3384, 0.671], ["O", 0.5041, 0.5071, 0.6472], ["O", 0.8495, 0.1269, 0.7925], ["O", 0.3462, 0.6787, 0.9632], ["O", 0.2558, 0.711, 0.9087], ["O", 0.879, 0.8789, 0.7538], ["O", 0.0086, 0.0177, 0.6441], ["O", 0.0336, 0.8865, 0.6962], ["Hf", 0.1826, 0.3361, 0.917], ["Mg", 0.481, 0.6735, 0.664], ["O", 0.3189, 0.9848, 0.9136], ["O", 0.67, 0.8338, 0.6465], ["Mg", 0.895, 0.5272, 0.8264], ["Hf", 0.2296, 0.3672, 0.8358], ["O", 0.1273, 0.1233, 0.9071], ["Mg", 0.6705, 0.1268, 0.734], ["Mg", 0.7891, 0.1693, 0.8294], ["O", 0.2988, 0.7251, 0.798], ["O", 0.3203, 0.6632, 0.6435], ["Hf", 0.6571, 0.3047, 0.7828], ["O", 0.8463, 0.1822, 0.9612], ["O", 0.33, 0.8464, 0.8584], ["N", 0.7126, 0.5225, 0.8563], ["Mg", 0.4675, 0.6237, 0.9436], ["Mg", 0.8105, 0.8172, 0.9421], ["O", 0.03, 0.8149, 0.9108], ["O", 0.973, 0.5004, 0.9631], ["O", 0.0367, 0.7264, 0.8039], ["O", 0.3367, 0.1527, 0.9563], ["Mg", 0.7575, 0.93, 0.7763], ["Mg", 0.5995, 0.5124, 0.8134], ["Hf", 0.454, 0.9135, 0.7825], ["Hf", 0.5332, 0.5337, 0.8796], ["Hf", 0.7019, 0.8596, 0.8399], ["O", 0.1611, 0.353, 0.7976], ["Mg", 0.3579, 0.6726, 0.878], ["O", 0.5051, 0.3365, 0.6908], ["O", 0.007, 0.6838, 0.7459], ["O", 0.1628, 0.1982, 0.6945], ["Hf", 0.1254, 0.6377, 0.7738], ["O", 0.7666, 0.5239, 0.7912], ["N", 0.1853, 0.0139, 0.7465], ["Hf", 0.8856, 0.7337, 0.7814], ["O", 0.1428, 0.6754, 0.693], ["O", 0.8059, 0.3047, 0.7542], ["Hf", 0.9936, 0.1737, 0.6687], ["N", 0.5838, 0.9495, 0.8212], ["O", 0.9883, 0.9679, 0.9598], ["O", 0.3211, 0.4974, 0.6925], ["Hf", 0.4988, 0.1606, 0.9257], ["Hf", 0.487, 0.1478, 0.6724], ["Hf", 0.6937, 0.338, 0.8741], ["O", 0.6972, 0.2227, 0.9111], ["O", 0.4987, 0.0066, 0.6448], ["Mg", 0.0442, 0.4483, 0.8738], ["O", 0.1717, 0.3337, 0.6444], ["Mg", 0.3238, 0.8226, 0.666], ["O", 0.4978, 0.016, 0.9569], ["O", 0.8407, 0.5089, 0.9114], ["O", 0.5222, 0.4989, 0.9621], ["Mg", 0.8515, 0.8553, 0.6655], ["O", 0.437, 0.4553, 0.841], ["N", 0.7392, 0.7655, 0.8056], ["O", 0.3273, 0.983, 0.6916], ["O", 0.664, 0.3275, 0.9592], ["O", 0.6488, 0.2381, 0.8235], ["N", 0.1663, 0.83, 0.9607], ["Mg", 0.1625, 0.5129, 0.6661], ["Mg", 0.1662, 0.9946, 0.6631], ["Mg", 0.4452, 0.7843, 0.726], ["O", 0.8315, 0.1645, 0.6451], ["Mg", 0.9827, 0.5152, 0.7178], ["O", 0.5948, 0.9112, 0.7532], ["Hf", 0.8641, 0.3319, 0.9378], ["O", 0.8322, 0.6627, 0.9613], ["O", 0.8907, 0.8593, 0.8641], ["Hf", 0.1552, 0.9962, 0.9371], ["Mg", 0.3447, 0.131, 0.7748], ["O", 0.8655, 0.0107, 0.6931], ["O", 0.5582, 0.7229, 0.8672], ["O", 0.6437, 0.7983, 0.9588], ["O", 0.66, 0.1544, 0.6922], ["Hf", 0.4679, 0.0273, 0.8412], ["Hf", 0.1747, 0.8579, 0.7218], ["Mg", 0.1582, 0.3729, 0.7188], ["Mg", 0.1906, 0.8182, 0.887], ["O", 0.4941, 0.3301, 0.7855], ["Hf", 0.329, 0.8274, 0.943], ["O", 0.1868, 0.3343, 0.9587], ["O", 0.0333, 0.3888, 0.9143], ["Mg", 0.0033, 0.6648, 0.6635], ["O", 0.1091, 0.4877, 0.7456], ["O", 0.8312, 0.4873, 0.6918], ["O", 0.5267, 0.1154, 0.762], ["O", 0.0298, 0.657, 0.8619], ["N", 0.8254, 0.669, 0.6484], ["O", 0.3042, 0.8076, 0.747], ["Hf", 0.874, 0.6828, 0.8801], ["O", 0.1639, 0.8322, 0.6438], ["Mg", 0.1924, 0.6988, 0.8335], ["Mg", 0.835, 0.3276, 0.6683], ["Mg", 0.9967, 0.6623, 0.9415], ["O", 0.5081, 0.1554, 0.8754], ["O", 0.0966, 0.2913, 0.8715], ["N", 0.3702, 0.5053, 0.9052]]}, "definitions": "The barrier for holes is the channel's valence edge less the insulator's, and that for electrons is the insulator's conduction edge less the channel's. By our own rule, the glass's valence edge passes over one filled level for every 20 anions, which in oxides usually puts it 0.2 to 0.7 eV under the highest, and with nitrogen can put it further. Its conduction edge passes over up to as many empty levels that are spread over fewer than ten atoms.", "run_times": ["r²SCAN and HSE06 on the channel's crystal (4 atoms): 11 s on 16 vCPUs (Intel Xeon).", "melt, quench and vibrations of the glass with PET-MAD, 6 runs (112 atoms): 1,973 to 2,738 s each on 4 vCPUs (AMD EPYC).", "r²SCAN relaxation of the glass in the DFT code, 6 runs (112 atoms): 167 to 360 s each on 16 vCPUs (AMD EPYC, Intel Xeon).", "levels of the glass in the DFT code, once with HSE06 and twice with dielectric-dependent PBE0, 6 runs (112 atoms): 385 to 897 s each on 16 vCPUs (AMD EPYC, Intel Xeon).", "melt and quench of the insulator on the channel with PET-MAD, 10 runs (293 atoms): 694 to 1,931 s each on 16 vCPUs (AMD EPYC, Intel Xeon).", "r²SCAN relaxation of the stack in the DFT code, 10 runs (383 atoms): 465 to 1,426 s each on 16 vCPUs (Intel Xeon)."]}